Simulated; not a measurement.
{"subject": "A step of wet etching: the Si–N bond of Si(NHSiH₃)₃–NH₂, attacked in water by water, helped by ethylenediamine, with 3 further water molecules", "context": "The cluster is a free molecule that stands for one site of silicon nitride, with no lattice to hold it. The etchant is met in amine etchants and strippers. Clusters and etchants are crossed systematically, so this needn't be a workable etch, and one step's rate isn't a film's etch rate.", "cluster_smiles": "[SiH3]N[Si:1](N[SiH3])(N[SiH3])[NH2:2]", "etchant_smiles": "[OH2:3].NCCN", "numbered_atoms": "1 is the centre, 2 leaves it, and 3 or an atom like it attacks. Protons on N, O, S and halogens are free to move, so the names are of the starting forms.", "total_charge": 0, "method": {"search": "A learned potential (OrbMol-v2), with a correction for the solvent that we fitted to DFT, searched at random for the complexes, intermediates and saddles, with protons passing directly or by way of the other molecules. It kept only paths on which the named etchant breaks the named bond, though a water may bind the centre too, and which leave the cluster's other bonds whole. So an attack by another of the molecules, on another bond or on a capping group may be faster. Most of that search ran on a quicker network that we taught to copy the potential, which then refined the lowest. All structures are closed shells, so no path by way of radicals, or of the solid's own electrons and holes, was searched.", "structures_and_vibrations": "B3LYP-D4 in PySCF, in a C-PCM continuum of water with SMD's radii (but at least 2 Å for metals), then converged the lowest candidates, followed each saddle downhill to both its ends by relaxations in short steps, and gave the vibrations, by differences of its forces. Its basis is def2-SVP on H to F, and def2-TZVP on heavier atoms without the main groups' f functions, with diffuse functions on N, chalcogens and halogens. Every structure, vibration and energy here is from DFT or beyond. ", "energies": "Final energies are single points by PySCF, in the def2-TZVPD basis with density fitting, in SMD's continuum of water at 25 °C, with SMD18's radii for Br and I and at least 2 Å for each metal. Elements past Kr have def2's scalar-relativistic core potentials, and there is no other relativity, no spin–orbit coupling and no counterpoise correction. The second continuum is C-PCM, with 1.2 times the van der Waals radii (1.32 Å for H, and at least 2.4 Å for metals) and no surface tensions. The values in a vacuum are on the same structures. There most ions with two or more negative charges don't bind their last electrons, which only the basis holds in. CCSD(T) is a composite estimate of its basis limit in a vacuum, with ωB97M-V's solvation energy added: Hartree–Fock in quadruple zeta, MP2's correlation extrapolated from triple and quadruple zeta (both by PySCF), and Psi4's DLPNO-CCSD(T) less its local MP2 in triple zeta, with its normal cut-offs, but for a tight one on pairs and looser ones on triples. The bases are jun-cc-pV(n+d)Z for H, B to F and Al to Cl, cc-pwCVnZ for the d block, and aug-cc-pwCVnZ less its highest diffuse shell for the heavier p block, with core potentials from Cu on. The d block's outer cores and the heavier p block's d shells are correlated, and other cores are frozen. On 14 small reactions of ours, the local approximation was 0.014 eV (0.6% of their mean size) from canonical CCSD(T) on average, and at most 0.04 eV (3%), and bound every complex a little too weakly.", "charges_and_bond_orders": "Charges, Wiberg's bond orders (both in intrinsic atomic orbitals) and frontier levels are ωB97M-V's in SMD. Atoms are numbered by their lines in that point's own structure, and angles are in degrees.", "free_energies": "A free energy adds to each method's energy the zero-point and thermal terms of a rigid rotor and harmonic oscillator, with Grimme's free-rotor entropy for soft modes, at 1 mol/L. Each state is the lowest arrangement that was found for it, with no symmetry number or entropy of conformers, so values are for one bond. Changes of conformer and of hydrogen bonds, the moves of protons away from an intermediate's centre or within the reactants' and products' complexes, and a metal's uptake of water are all taken to be fast.", "barriers_and_rates": "The barrier is the largest rise in free energy along the path, from the separate reactants, their complex, or any intermediate that is reached before that rise's top. B3LYP-D4, with estimated thermal terms, judges which minima off the path are so reached. But where such a minimum seemed deep enough to raise the barrier, and its way in lay within about 30 kJ/mol of that top, ωB97M-V at 25 °C settles it for all methods. Every method's barrier is along the path that is lowest by ωB97M-V, which needn't be its own lowest. Rates are Eyring's, with no tunnelling or recrossing. The continuum is that of pure water at 25 °C at every temperature, which is a rough stand-in for a hot or concentrated bath, and its own entropy is counted in the energy. Bringing molecules together costs a gas's entropy here, so a barrier from the separate reactants probably grows too fast with temperature, by roughly 15 kJ/mol in 100 K, and these rates give no reliable activation energy."}, "known_errors": "These calculations missed their check against measurements, in every method. On 31 measured rates of molecules in water, ωB97M-V's barriers are 13 kJ/mol (17%) off on average, which is over a hundredfold in rate. It orders 49 of 53 clearly different pairs of molecules' rates rightly, but its differences are about as far off as the measured ones are large. Against 19 etch rates of Si, Ge and their compounds, each taken as one site's barrier, it's 27 kJ/mol (30%) off, and orders only 16 of 21 clear pairs rightly, so it doesn't predict selectivities. Its 22 activation energies are 30 kJ/mol (51%) too low on average. No molecule tested an oxidation, fluoride's attack on Si, or any bond of Si or Ge but Si–O, and nothing tested HfO₂, ZrO₂, a low-k film or any III–V compound but AlN. For Si–N bonds, ωB97M-V's barriers are 38 kJ/mol (40%) too low on average against six etch rates of silicon nitride, and they wrongly make it faster than silica in dilute HF. Water's own path also runs in such a bath, so a barrier above water's doesn't mean that this etchant slows the step. In our own tests, three new searches in place of the one, with an earlier and less thorough way of following them up, moved 102 barriers by 4 kJ/mol (6%) on average, 13 of them by over 10, and by at most 26. Converging and vibrating the structures again in a triple-zeta basis on every atom moved 21 smaller cases' barriers by 1.2 kJ/mol (1.4%) on average, and by at most 4. The forces leave out the grid's response. Adding it, on a finer grid, moved 34 structures' free energies by 0.3 kJ/mol on average (0.4% of a typical barrier), and by at most 3.", "separate_reactants": {"about": "The zero of every level is the cluster alone at 1 mol/L, and the etchant together with its waters at 1 mol/L, each in the continuum.", "cluster": {"centre": "Si2", "centre's_charge": 1.76, "centre's_neighbours": [{"atoms": "Si2–N1", "group": "NH₂, which leaves", "length_ang": 1.716, "bond_order": 0.82, "charge": -1.05, "hydrogen_bonds_accepted": 0}, {"atoms": "Si2–N3", "group": "NH(Si)", "length_ang": 1.729, "bond_order": 0.73, "charge": -1.2, "hydrogen_bonds_accepted": 0, "angle_from_the_leaving_atom": 116}, {"atoms": "Si2–N5", "group": "NH(Si)", "length_ang": 1.72, "bond_order": 0.76, "charge": -1.19, "hydrogen_bonds_accepted": 0, "angle_from_the_leaving_atom": 109}, {"atoms": "Si2–N7", "group": "NH(Si)", "length_ang": 1.724, "bond_order": 0.75, "charge": -1.2, "hydrogen_bonds_accepted": 0, "angle_from_the_leaving_atom": 110}], "highest_filled_eV": -9.426, "lowest_empty_eV": 0.859}, "etchant_with_its_waters": {"molecules": "C₂H₈N₂ + 4 H₂O", "highest_filled_eV": -9.673}}, "mechanism": "associative: the centre takes a new group, and the bond breaks afterwards", "lowest_path_found": [{"point": "the reactants' complex", "molecules": "Si₄H₁₄N₄ + C₂H₈N₂ + 4 H₂O", "free_energy_at_25_C_kJ_per_mol": {"ωB97M-V": 18.0, "PBE0-D3(BJ)": 15.0, "r²SCAN-D4": 16.5, "LC-ωPBE-D3(BJ)": 17.1, "ωB97M-V in C-PCM": 21.3}, "energy_without_thermal_terms_by_ωB97M-V_kJ_per_mol": -46.3, "centre": "Si3", "centre's_charge": 1.74, "centre's_neighbours": [{"atoms": "Si3–N8", "group": "NH₂, which leaves", "length_ang": 1.736, "bond_order": 0.77, "charge": -1.02, "hydrogen_bonds_accepted": 1}, {"atoms": "Si3–N2", "group": "NH(Si)", "length_ang": 1.722, "bond_order": 0.76, "charge": -1.18, "hydrogen_bonds_accepted": 0, "angle_from_the_leaving_atom": 110}, {"atoms": "Si3–N4", "group": "NH(Si)", "length_ang": 1.725, "bond_order": 0.75, "charge": -1.19, "hydrogen_bonds_accepted": 0, "angle_from_the_leaving_atom": 112}, {"atoms": "Si3–N6", "group": "NH(Si)", "length_ang": 1.714, "bond_order": 0.79, "charge": -1.2, "hydrogen_bonds_accepted": 0, "angle_from_the_leaving_atom": 109}]}, {"point": "saddle 1", "what": "Between the two ends of its descents, Si3–O16 forms and H34 moves from O16 to N10.", "unstable_mode_per_cm": "812i", "that_mode_mostly_changes": ["N10–H34", "O16–H34"], "free_energy_at_25_C_kJ_per_mol": {"ωB97M-V": 63.8, "PBE0-D3(BJ)": 57.8, "r²SCAN-D4": 53.8, "LC-ωPBE-D3(BJ)": 60.0, "ωB97M-V in C-PCM": 70.3}, "energy_without_thermal_terms_by_ωB97M-V_kJ_per_mol": -8.6, "centre": "Si3", "centre's_charge": 1.68, "centre's_neighbours": [{"atoms": "Si3–N8", "group": "NH₂, which leaves", "length_ang": 1.758, "bond_order": 0.74, "charge": -0.99, "hydrogen_bonds_accepted": 1}, {"atoms": "Si3–N2", "group": "NH(Si)", "length_ang": 1.776, "bond_order": 0.68, "charge": -1.14, "hydrogen_bonds_accepted": 1, "angle_from_the_leaving_atom": 118}, {"atoms": "Si3–N4", "group": "NH(Si)", "length_ang": 1.843, "bond_order": 0.57, "charge": -1.17, "hydrogen_bonds_accepted": 0, "angle_from_the_leaving_atom": 95}, {"atoms": "Si3–N6", "group": "NH(Si)", "length_ang": 1.753, "bond_order": 0.74, "charge": -1.17, "hydrogen_bonds_accepted": 0, "angle_from_the_leaving_atom": 123}, {"atoms": "Si3–O16", "group": "OH₂", "length_ang": 1.934, "bond_order": 0.41, "charge": -0.8, "hydrogen_bonds_accepted": 0, "angle_from_the_leaving_atom": 86}], "other_changing_bonds": [{"atoms": "N10–H34", "length_ang": 1.315, "bond_order": 0.41}, {"atoms": "O16–H34", "length_ang": 1.194, "bond_order": 0.44}]}, {"point": "intermediate 1", "what": "an adduct", "molecules": "Si₄H₁₅N₄O⁻ + C₂H₉N₂⁺ + 3 H₂O", "free_energy_at_25_C_kJ_per_mol": {"ωB97M-V": 53.0, "PBE0-D3(BJ)": 50.7, "r²SCAN-D4": 44.6, "LC-ωPBE-D3(BJ)": 53.1, "ωB97M-V in C-PCM": 55.9}, "energy_without_thermal_terms_by_ωB97M-V_kJ_per_mol": -28.4, "centre": "Si3", "centre's_charge": 1.68, "centre's_neighbours": [{"atoms": "Si3–N8", "group": "NH₂, which leaves", "length_ang": 1.854, "bond_order": 0.6, "charge": -0.99, "hydrogen_bonds_accepted": 1}, {"atoms": "Si3–N2", "group": "NH(Si)", "length_ang": 1.785, "bond_order": 0.67, "charge": -1.15, "hydrogen_bonds_accepted": 1, "angle_from_the_leaving_atom": 90}, {"atoms": "Si3–N4", "group": "NH(Si)", "length_ang": 1.766, "bond_order": 0.72, "charge": -1.17, "hydrogen_bonds_accepted": 0, "angle_from_the_leaving_atom": 96}, {"atoms": "Si3–N6", "group": "NH(Si)", "length_ang": 1.761, "bond_order": 0.72, "charge": -1.17, "hydrogen_bonds_accepted": 0, "angle_from_the_leaving_atom": 91}, {"atoms": "Si3–O14", "group": "OH", "length_ang": 1.865, "bond_order": 0.45, "charge": -0.87, "hydrogen_bonds_accepted": 1, "angle_from_the_leaving_atom": 173}]}, {"point": "saddle 2", "what": "Between the two ends of its descents, H32 moves from O9 to N8.", "unstable_mode_per_cm": "1015i", "that_mode_mostly_changes": ["O9–H32", "N8–H32"], "free_energy_at_25_C_kJ_per_mol": {"ωB97M-V": 60.0, "PBE0-D3(BJ)": 52.6, "r²SCAN-D4": 43.1, "LC-ωPBE-D3(BJ)": 55.8, "ωB97M-V in C-PCM": 67.4}, "energy_without_thermal_terms_by_ωB97M-V_kJ_per_mol": -11.9, "centre": "Si3", "centre's_charge": 1.69, "centre's_neighbours": [{"atoms": "Si3–N8", "group": "NH₃, which leaves", "length_ang": 1.923, "bond_order": 0.51, "charge": -0.88, "hydrogen_bonds_accepted": 0}, {"atoms": "Si3–N2", "group": "NH(Si)", "length_ang": 1.781, "bond_order": 0.67, "charge": -1.16, "hydrogen_bonds_accepted": 1, "angle_from_the_leaving_atom": 89}, {"atoms": "Si3–N4", "group": "NH(Si)", "length_ang": 1.762, "bond_order": 0.73, "charge": -1.17, "hydrogen_bonds_accepted": 0, "angle_from_the_leaving_atom": 93}, {"atoms": "Si3–N6", "group": "NH(Si)", "length_ang": 1.755, "bond_order": 0.73, "charge": -1.17, "hydrogen_bonds_accepted": 0, "angle_from_the_leaving_atom": 89}, {"atoms": "Si3–O14", "group": "OH", "length_ang": 1.819, "bond_order": 0.49, "charge": -0.87, "hydrogen_bonds_accepted": 1, "angle_from_the_leaving_atom": 175}], "other_changing_bonds": [{"atoms": "N8–H32", "length_ang": 1.278, "bond_order": 0.46}, {"atoms": "O9–H32", "length_ang": 1.238, "bond_order": 0.41}]}, {"point": "intermediate 2", "what": "an adduct", "molecules": "Si₄H₁₆N₄O + C₂H₈N₂ + 3 H₂O", "free_energy_at_25_C_kJ_per_mol": {"ωB97M-V": 13.9, "PBE0-D3(BJ)": 17.1, "r²SCAN-D4": 11.5, "LC-ωPBE-D3(BJ)": 14.3, "ωB97M-V in C-PCM": 23.5}, "energy_without_thermal_terms_by_ωB97M-V_kJ_per_mol": -70.3, "centre": "Si3", "centre's_charge": 1.7, "centre's_neighbours": [{"atoms": "Si3–N8", "group": "NH₃, which leaves", "length_ang": 2.126, "bond_order": 0.35, "charge": -0.76, "hydrogen_bonds_accepted": 0}, {"atoms": "Si3–N2", "group": "NH(Si)", "length_ang": 1.782, "bond_order": 0.67, "charge": -1.15, "hydrogen_bonds_accepted": 1, "angle_from_the_leaving_atom": 85}, {"atoms": "Si3–N4", "group": "NH(Si)", "length_ang": 1.741, "bond_order": 0.75, "charge": -1.17, "hydrogen_bonds_accepted": 0, "angle_from_the_leaving_atom": 86}, {"atoms": "Si3–N6", "group": "NH(Si)", "length_ang": 1.755, "bond_order": 0.74, "charge": -1.15, "hydrogen_bonds_accepted": 1, "angle_from_the_leaving_atom": 85}, {"atoms": "Si3–O14", "group": "OH", "length_ang": 1.717, "bond_order": 0.61, "charge": -0.93, "hydrogen_bonds_accepted": 0, "angle_from_the_leaving_atom": 176}]}, {"point": "saddle 3", "what": "Between the two ends of its descents, Si3–N8 breaks.", "unstable_mode_per_cm": "118i", "that_mode_mostly_changes": ["Si3–N8"], "free_energy_at_25_C_kJ_per_mol": {"ωB97M-V": 12.8, "PBE0-D3(BJ)": 18.7, "r²SCAN-D4": 12.1, "LC-ωPBE-D3(BJ)": 16.6, "ωB97M-V in C-PCM": 21.0}, "energy_without_thermal_terms_by_ωB97M-V_kJ_per_mol": -62.8, "note": "By ωB97M-V, with the thermal terms, it lies under a neighbouring minimum, and so is no barrier from that side.", "centre": "Si3", "centre's_charge": 1.73, "centre's_neighbours": [{"atoms": "Si3–N8", "group": "NH₃, which leaves", "length_ang": 2.522, "bond_order": 0.18, "charge": -0.81, "hydrogen_bonds_accepted": 0}, {"atoms": "Si3–N2", "group": "NH(Si)", "length_ang": 1.758, "bond_order": 0.7, "charge": -1.15, "hydrogen_bonds_accepted": 1, "angle_from_the_leaving_atom": 81}, {"atoms": "Si3–N4", "group": "NH(Si)", "length_ang": 1.726, "bond_order": 0.76, "charge": -1.17, "hydrogen_bonds_accepted": 0, "angle_from_the_leaving_atom": 81}, {"atoms": "Si3–N6", "group": "NH(Si)", "length_ang": 1.739, "bond_order": 0.75, "charge": -1.15, "hydrogen_bonds_accepted": 1, "angle_from_the_leaving_atom": 80}, {"atoms": "Si3–O14", "group": "OH", "length_ang": 1.678, "bond_order": 0.68, "charge": -0.93, "hydrogen_bonds_accepted": 0, "angle_from_the_leaving_atom": 175}]}, {"point": "the products' complex", "molecules": "Si₄H₁₂N₃O⁻ + C₂H₉N₂⁺ + NH₃ + 3 H₂O", "free_energy_at_25_C_kJ_per_mol": {"ωB97M-V": -40.8, "PBE0-D3(BJ)": -45.4, "r²SCAN-D4": -50.3, "LC-ωPBE-D3(BJ)": -45.8, "ωB97M-V in C-PCM": -27.8}, "energy_without_thermal_terms_by_ωB97M-V_kJ_per_mol": -91.9, "centre": "Si3", "centre's_charge": 1.74, "centre's_neighbours": [{"atoms": "Si3–N8", "group": "NH₃, which leaves", "length_ang": 4.702, "bond_order": 0, "charge": -0.84, "hydrogen_bonds_accepted": 1}, {"atoms": "Si3–N2", "group": "NH(Si)", "length_ang": 1.736, "bond_order": 0.73, "charge": -1.19, "hydrogen_bonds_accepted": 0}, {"atoms": "Si3–N4", "group": "NH(Si)", "length_ang": 1.733, "bond_order": 0.73, "charge": -1.19, "hydrogen_bonds_accepted": 0}, {"atoms": "Si3–N6", "group": "NH(Si)", "length_ang": 1.738, "bond_order": 0.71, "charge": -1.19, "hydrogen_bonds_accepted": 0}, {"atoms": "Si3–O9", "group": "O", "length_ang": 1.603, "bond_order": 0.9, "charge": -1.03, "hydrogen_bonds_accepted": 3}], "imaginary_modes_counted_as_real_per_cm": ["6i"]}], "barrier": {"at_25_C_kJ_per_mol": {"ωB97M-V": 63.8, "PBE0-D3(BJ)": 57.8, "r²SCAN-D4": 53.8, "LC-ωPBE-D3(BJ)": 60.0, "ωB97M-V in C-PCM": 70.3}, "range_over_the_methods_kJ_per_mol": 16.5, "that_range_as_percent_of_ωB97M-V's_barrier": 26, "by_ωB97M-V_it_runs": "from the separate reactants to saddle 1", "its_parts_by_ωB97M-V_kJ_per_mol": {"energy_in_a_vacuum": -15.9, "the_continuum": 7.4, "zero_point_energy": 9.8, "thermal_enthalpy": -5.0, "minus_T_times_entropy": 67.5}, "the_same_rise_by_the_structures'_B3LYP-D4_kJ_per_mol": 75.1}, "rates": [{"celsius": 25, "barrier_by_ωB97M-V_kJ_per_mol": 63.8, "log10_of_the_rate_per_second_with_1_mol_per_L_of_etchant": {"ωB97M-V": 1.6, "PBE0-D3(BJ)": 2.7, "r²SCAN-D4": 3.4, "LC-ωPBE-D3(BJ)": 2.3, "ωB97M-V in C-PCM": 0.5}, "log10_of_the_dilute_rate_constant_from_the_separate_reactants_by_ωB97M-V_L_per_mol_s": 1.6}, {"celsius": 80, "barrier_by_ωB97M-V_kJ_per_mol": 76.4, "log10_of_the_rate_per_second_with_1_mol_per_L_of_etchant": {"ωB97M-V": 1.6, "PBE0-D3(BJ)": 2.5, "r²SCAN-D4": 3.0, "LC-ωPBE-D3(BJ)": 2.1, "ωB97M-V in C-PCM": 0.6}}], "another_path": {"mechanism": "associative: the centre takes a new group, and the bond breaks afterwards", "points": ["the reactants' complex", "saddle 1", "intermediate 1", {"point": "saddle 4", "what": "Between the two ends of its descents, H40 moves from N13 to N2.", "unstable_mode_per_cm": "1028i", "that_mode_mostly_changes": ["N2–H40", "N13–H40"], "free_energy_at_25_C_kJ_per_mol": {"ωB97M-V": 58.5, "PBE0-D3(BJ)": 51.7, "r²SCAN-D4": 44.1, "LC-ωPBE-D3(BJ)": 55.1, "ωB97M-V in C-PCM": 61.6}, "energy_without_thermal_terms_by_ωB97M-V_kJ_per_mol": -9.0, "centre": "Si3", "centre's_charge": 1.69, "centre's_neighbours": [{"atoms": "Si3–N8", "group": "NH₂, which leaves", "length_ang": 1.779, "bond_order": 0.7, "charge": -0.99, "hydrogen_bonds_accepted": 1}, {"atoms": "Si3–N2", "group": "NH(Si)", "length_ang": 1.959, "bond_order": 0.48, "charge": -1.07, "hydrogen_bonds_accepted": 1, "angle_from_the_leaving_atom": 91}, {"atoms": "Si3–N4", "group": "NH(Si)", "length_ang": 1.757, "bond_order": 0.72, "charge": -1.16, "hydrogen_bonds_accepted": 0, "angle_from_the_leaving_atom": 122}, {"atoms": "Si3–N6", "group": "NH(Si)", "length_ang": 1.753, "bond_order": 0.72, "charge": -1.17, "hydrogen_bonds_accepted": 0, "angle_from_the_leaving_atom": 116}, {"atoms": "Si3–O14", "group": "OH", "length_ang": 1.796, "bond_order": 0.51, "charge": -0.91, "hydrogen_bonds_accepted": 0, "angle_from_the_leaving_atom": 92}], "other_changing_bonds": [{"atoms": "N2–H40", "length_ang": 1.364, "bond_order": 0.38}, {"atoms": "N13–H40", "length_ang": 1.253, "bond_order": 0.48}]}, {"point": "intermediate 3", "what": "an adduct", "molecules": "Si₄H₁₆N₄O + C₂H₈N₂ + 3 H₂O", "free_energy_at_25_C_kJ_per_mol": {"ωB97M-V": 36.9, "PBE0-D3(BJ)": 38.1, "r²SCAN-D4": 33.1, "LC-ωPBE-D3(BJ)": 38.6, "ωB97M-V in C-PCM": 36.9}, "energy_without_thermal_terms_by_ωB97M-V_kJ_per_mol": -38.4, "centre": "Si3", "centre's_charge": 1.7, "centre's_neighbours": [{"atoms": "Si3–N8", "group": "NH₂, which leaves", "length_ang": 1.767, "bond_order": 0.72, "charge": -0.99, "hydrogen_bonds_accepted": 1}, {"atoms": "Si3–N2", "group": "NH₂(Si)", "length_ang": 2.09, "bond_order": 0.37, "charge": -0.96, "hydrogen_bonds_accepted": 0, "angle_from_the_leaving_atom": 87}, {"atoms": "Si3–N4", "group": "NH(Si)", "length_ang": 1.747, "bond_order": 0.73, "charge": -1.17, "hydrogen_bonds_accepted": 0, "angle_from_the_leaving_atom": 122}, {"atoms": "Si3–N6", "group": "NH(Si)", "length_ang": 1.743, "bond_order": 0.74, "charge": -1.18, "hydrogen_bonds_accepted": 0, "angle_from_the_leaving_atom": 117}, {"atoms": "Si3–O14", "group": "OH", "length_ang": 1.756, "bond_order": 0.56, "charge": -0.91, "hydrogen_bonds_accepted": 0, "angle_from_the_leaving_atom": 94}]}, {"point": "saddle 5", "what": "Between the two ends of its descents, H43 moves from O15 to N8.", "unstable_mode_per_cm": "839i", "that_mode_mostly_changes": ["N8–H43", "O15–H43"], "free_energy_at_25_C_kJ_per_mol": {"ωB97M-V": 73.7, "PBE0-D3(BJ)": 69.6, "r²SCAN-D4": 61.2, "LC-ωPBE-D3(BJ)": 70.2, "ωB97M-V in C-PCM": 79.7}, "energy_without_thermal_terms_by_ωB97M-V_kJ_per_mol": 7.3, "centre": "Si3", "centre's_charge": 1.7, "centre's_neighbours": [{"atoms": "Si3–N8", "group": "NH₂, which leaves", "length_ang": 1.892, "bond_order": 0.55, "charge": -0.91, "hydrogen_bonds_accepted": 1}, {"atoms": "Si3–N2", "group": "NH₂(Si)", "length_ang": 1.908, "bond_order": 0.49, "charge": -0.95, "hydrogen_bonds_accepted": 0, "angle_from_the_leaving_atom": 87}, {"atoms": "Si3–N4", "group": "NH(Si)", "length_ang": 1.743, "bond_order": 0.76, "charge": -1.16, "hydrogen_bonds_accepted": 0, "angle_from_the_leaving_atom": 93}, {"atoms": "Si3–N6", "group": "NH(Si)", "length_ang": 1.738, "bond_order": 0.78, "charge": -1.16, "hydrogen_bonds_accepted": 0, "angle_from_the_leaving_atom": 91}, {"atoms": "Si3–O14", "group": "OH", "length_ang": 1.767, "bond_order": 0.55, "charge": -0.91, "hydrogen_bonds_accepted": 0, "angle_from_the_leaving_atom": 176}], "other_changing_bonds": [{"atoms": "N8–H43", "length_ang": 1.346, "bond_order": 0.39}, {"atoms": "O15–H43", "length_ang": 1.169, "bond_order": 0.47}]}, {"point": "intermediate 4", "what": "an adduct", "molecules": "Si₄H₁₇N₄O⁺ + C₂H₈N₂ + OH⁻ + 2 H₂O", "free_energy_at_25_C_kJ_per_mol": {"ωB97M-V": 57.7, "PBE0-D3(BJ)": 52.4, "r²SCAN-D4": 46.1, "LC-ωPBE-D3(BJ)": 50.9, "ωB97M-V in C-PCM": 69.6}, "energy_without_thermal_terms_by_ωB97M-V_kJ_per_mol": -20.6, "centre": "Si3", "centre's_charge": 1.71, "centre's_neighbours": [{"atoms": "Si3–N8", "group": "NH₃, which leaves", "length_ang": 2.078, "bond_order": 0.38, "charge": -0.76, "hydrogen_bonds_accepted": 0}, {"atoms": "Si3–N2", "group": "NH₂(Si)", "length_ang": 1.845, "bond_order": 0.56, "charge": -1.0, "hydrogen_bonds_accepted": 0, "angle_from_the_leaving_atom": 85}, {"atoms": "Si3–N4", "group": "NH(Si)", "length_ang": 1.733, "bond_order": 0.77, "charge": -1.16, "hydrogen_bonds_accepted": 0, "angle_from_the_leaving_atom": 87}, {"atoms": "Si3–N6", "group": "NH(Si)", "length_ang": 1.741, "bond_order": 0.77, "charge": -1.15, "hydrogen_bonds_accepted": 1, "angle_from_the_leaving_atom": 86}, {"atoms": "Si3–O14", "group": "OH", "length_ang": 1.703, "bond_order": 0.62, "charge": -0.93, "hydrogen_bonds_accepted": 0, "angle_from_the_leaving_atom": 178}]}, {"point": "saddle 6", "what": "Between the two ends of its descents, H20 moves from N2 to O15.", "unstable_mode_per_cm": "546i", "that_mode_mostly_changes": ["O15–H20", "N2–H20"], "free_energy_at_25_C_kJ_per_mol": {"ωB97M-V": 53.1, "PBE0-D3(BJ)": 46.7, "r²SCAN-D4": 39.5, "LC-ωPBE-D3(BJ)": 46.1, "ωB97M-V in C-PCM": 63.4}, "energy_without_thermal_terms_by_ωB97M-V_kJ_per_mol": -20.7, "note": "By ωB97M-V, with the thermal terms, it lies under a neighbouring minimum, and so is no barrier from that side.", "centre": "Si3", "centre's_charge": 1.71, "centre's_neighbours": [{"atoms": "Si3–N8", "group": "NH₃, which leaves", "length_ang": 2.09, "bond_order": 0.37, "charge": -0.76, "hydrogen_bonds_accepted": 0}, {"atoms": "Si3–N2", "group": "NH₂(Si)", "length_ang": 1.828, "bond_order": 0.59, "charge": -1.03, "hydrogen_bonds_accepted": 0, "angle_from_the_leaving_atom": 86}, {"atoms": "Si3–N4", "group": "NH(Si)", "length_ang": 1.735, "bond_order": 0.76, "charge": -1.16, "hydrogen_bonds_accepted": 0, "angle_from_the_leaving_atom": 86}, {"atoms": "Si3–N6", "group": "NH(Si)", "length_ang": 1.744, "bond_order": 0.76, "charge": -1.15, "hydrogen_bonds_accepted": 1, "angle_from_the_leaving_atom": 86}, {"atoms": "Si3–O14", "group": "OH", "length_ang": 1.707, "bond_order": 0.62, "charge": -0.93, "hydrogen_bonds_accepted": 0, "angle_from_the_leaving_atom": 177}], "other_changing_bonds": [{"atoms": "N2–H20", "length_ang": 1.189, "bond_order": 0.54}, {"atoms": "O15–H20", "length_ang": 1.354, "bond_order": 0.32}]}, "intermediate 2", "saddle 3", "the products' complex"], "barrier_at_25_C_kJ_per_mol": {"ωB97M-V": 73.7, "PBE0-D3(BJ)": 69.6, "r²SCAN-D4": 61.2, "LC-ωPBE-D3(BJ)": 70.2, "ωB97M-V in C-PCM": 79.7}}, "net_reaction": {"about": "That bond's reaction with the neutral reagent, between separate molecules in the continuum with no explicit water, each at 1 mol/L but for water, which is pure. Against eight measured equilibria, ωB97M-V's net reactions are 28 kJ/mol (109%) too favourable for the four in which HF replaces a borate's OH, and 6 (47%) off on average for the rest.", "smiles": "N[Si](N[SiH3])(N[SiH3])N[SiH3] + O >> N + O[Si](N[SiH3])(N[SiH3])N[SiH3]", "free_energy_at_25_C_kJ_per_mol": {"ωB97M-V": -50.5, "PBE0-D3(BJ)": -47.7, "r²SCAN-D4": -52.7, "LC-ωPBE-D3(BJ)": -47.5, "CCSD(T)": -50.1, "ωB97M-V in C-PCM": -55.2}, "energy_without_thermal_terms_by_ωB97M-V_kJ_per_mol": -41.2}, "other_saddles_or_held_points": {"about": "These are the structures' own B3LYP-D4 energies, with no thermal terms, above the reactants' complex. None is on the paths above.", "list": [{"between": ["intermediate 3", "intermediate 2"], "is_a_saddle": true, "energy_kJ_per_mol": 73.3, "changing_bonds_ang": ["N–H 1.30", "O–H 1.21"]}]}, "starts_in_the_search": 9929, "series": ["Si–NH₂, with NH₂ or NHSiH₃ on the centre, in which what changes is the number of NHSiH₃ groups on the centre", "Si(NHSiH₃)₃–NH₂ with each etchant"], "structures_ang": {"the separate cluster": ["N -1.683 1.967 0.838", "Si -0.598 0.756 0.290", "N 0.693 1.296 -0.725", "Si 1.184 0.576 -2.216", "N 0.126 0.011 1.661", "Si 1.791 -0.418 1.836", "N -1.451 -0.433 -0.621", "Si -1.485 -2.130 -0.303", "H -1.323 2.717 1.427", "H -2.371 2.342 0.186", "H 1.184 2.150 -0.459", "H 2.419 1.266 -2.667", "H 1.474 -0.873 -2.068", "H 0.166 0.707 -3.294", "H -0.473 -0.176 2.466", "H 2.691 0.764 1.925", "H 2.274 -1.250 0.705", "H 1.926 -1.196 3.094", "H -2.026 -0.116 -1.403", "H -2.265 -2.776 -1.390", "H -2.129 -2.464 0.996", "H -0.123 -2.722 -0.276"], "the reactants' complex": ["Si -1.367 1.916 2.040", "N -1.012 0.731 0.840", "Si -2.075 -0.145 -0.194", "N -2.760 0.988 -1.301", "Si -2.034 2.468 -1.819", "N -1.187 -1.323 -1.067", "Si -1.115 -1.482 -2.781", "N -3.299 -0.948 0.738", "O 2.059 0.793 2.348", "N 2.104 1.687 -0.238", "C 1.989 0.719 -1.342", "C 3.178 -0.229 -1.407", "N 3.265 -1.113 -0.235", "O -2.023 -1.931 3.127", "O 1.113 -2.676 0.285", "O 0.727 -1.602 2.801", "H -1.174 1.412 3.426", "H -2.788 2.307 1.875", "H -0.512 3.124 1.894", "H -0.070 0.343 0.895", "H -3.697 0.797 -1.655", "H -0.605 2.272 -2.165", "H -2.088 3.538 -0.785", "H -2.765 2.955 -3.017", "H -0.506 -1.895 -0.552", "H -2.464 -1.663 -3.377", "H -0.295 -2.682 -3.090", "H -0.495 -0.318 -3.468", "H -3.994 -0.358 1.199", "H -3.787 -1.714 0.271", "H 1.892 1.575 2.892", "H 2.087 1.127 1.393", "H 1.300 2.318 -0.256", "H 2.926 2.280 -0.382", "H 1.065 0.142 -1.195", "H 1.902 1.224 -2.320", "H 4.105 0.361 -1.547", "H 3.063 -0.860 -2.302", "H 3.440 -0.567 0.611", "H 4.071 -1.734 -0.332", "H -1.063 -1.748 3.009", "H -2.446 -1.620 2.290", "H 1.411 -3.596 0.236", "H 1.926 -2.109 0.051", "H 1.141 -0.716 2.675", "H 0.857 -2.051 1.932"], "saddle 1": ["Si -0.522 -0.953 2.406", "N -0.400 -0.818 0.684", "Si 1.102 -0.413 -0.172", "N 2.126 -1.139 1.179", "Si 3.408 -0.619 2.179", "N 1.729 -1.543 -1.355", "Si 3.096 -2.562 -1.143", "N 1.737 1.217 0.007", "O 0.022 2.803 1.639", "N -1.140 2.546 -1.411", "C -2.617 2.515 -1.349", "C -3.133 1.660 -0.200", "N -2.680 2.156 1.107", "O -1.762 -1.593 -2.593", "O -1.163 -3.287 -0.483", "O 0.012 0.325 -1.589", "H 0.163 0.108 3.183", "H -0.044 -2.265 2.915", "H -1.975 -0.864 2.731", "H -1.246 -0.444 0.259", "H 1.860 -2.103 1.383", "H 4.182 0.466 1.517", "H 4.341 -1.743 2.470", "H 2.989 -0.075 3.507", "H 1.368 -1.487 -2.305", "H 4.357 -1.862 -0.772", "H 2.906 -3.662 -0.158", "H 3.346 -3.215 -2.462", "H 2.659 1.318 0.426", "H 1.706 1.802 -0.826", "H -0.908 2.504 1.452", "H 0.607 2.201 1.110", "H -0.756 3.024 -0.591", "H -0.563 1.366 -1.482", "H -3.012 3.542 -1.261", "H -2.987 2.098 -2.298", "H -4.235 1.625 -0.279", "H -2.778 0.626 -0.324", "H -2.966 1.505 1.840", "H -3.146 3.041 1.321", "H -1.579 -2.298 -1.925", "H -1.464 -1.963 -3.437", "H -0.810 -2.490 -0.004", "H -0.378 -3.819 -0.685", "H -0.837 3.088 -2.224", "H -0.613 -0.321 -1.987"], "intermediate 1": ["Si 2.223 0.572 -1.758", "N 0.994 0.835 -0.570", "Si -0.727 1.008 -1.012", "N -1.142 2.172 -2.273", "Si -1.632 3.806 -2.091", "N -1.978 -0.063 -0.386", "Si -2.872 -1.226 -1.271", "N -0.983 2.171 0.408", "O -0.627 0.819 2.791", "N 1.861 -0.418 3.243", "C 2.736 -0.963 2.200", "C 2.093 -2.112 1.437", "N 0.816 -1.725 0.779", "O -0.368 -0.298 -2.295", "O -1.431 -1.747 2.634", "O 0.474 -2.791 -1.865", "H 1.984 1.236 -3.065", "H 2.512 -0.861 -2.015", "H 3.481 1.156 -1.206", "H 1.296 1.433 0.199", "H -1.073 1.873 -3.244", "H -0.617 4.682 -1.439", "H -1.877 4.358 -3.452", "H -2.890 3.981 -1.311", "H -2.409 0.225 0.490", "H -4.145 -1.463 -0.527", "H -2.235 -2.563 -1.410", "H -3.252 -0.791 -2.643", "H -0.366 2.984 0.442", "H -1.934 2.518 0.537", "H 0.294 0.445 2.847", "H -0.703 1.303 1.907", "H 2.356 0.318 3.751", "H 1.649 -1.140 3.937", "H 3.694 -1.342 2.600", "H 2.984 -0.150 1.499", "H 2.784 -2.452 0.654", "H 1.885 -2.963 2.102", "H 0.006 -1.763 1.428", "H 0.870 -0.756 0.370", "H 0.140 -1.870 -2.076", "H -0.629 -0.114 -3.205", "H -2.266 -1.854 2.155", "H -1.292 -0.763 2.701", "H -0.302 -3.362 -1.963", "H 0.614 -2.341 -0.033"], "saddle 2": ["Si 2.607 0.320 -1.306", "N 1.209 0.739 -0.371", "Si -0.313 1.258 -1.135", "N -0.257 2.523 -2.360", "Si -0.467 4.226 -2.267", "N -1.837 0.509 -0.693", "Si -2.760 -0.653 -1.555", "N -0.570 2.520 0.293", "O -0.808 1.328 2.496", "N 0.571 -2.289 3.667", "C 1.670 -2.049 2.722", "C 1.377 -2.632 1.347", "N 0.333 -1.878 0.605", "O -0.016 -0.035 -2.379", "O -1.724 -1.189 2.537", "O 0.359 -2.678 -2.165", "H 2.755 1.099 -2.563", "H 2.671 -1.121 -1.652", "H 3.798 0.613 -0.460", "H 1.450 1.225 0.492", "H -0.027 2.211 -3.302", "H 0.554 4.914 -1.426", "H -0.363 4.777 -3.644", "H -1.790 4.625 -1.711", "H -2.320 0.897 0.115", "H -4.137 -0.637 -0.986", "H -2.275 -2.054 -1.438", "H -2.878 -0.361 -3.009", "H 0.198 3.187 0.399", "H -1.422 3.079 0.201", "H -1.215 1.946 3.119", "H -0.690 1.929 1.421", "H 0.770 -1.827 4.557", "H 0.500 -3.288 3.875", "H 2.625 -2.486 3.066", "H 1.827 -0.962 2.634", "H 2.287 -2.614 0.732", "H 1.044 -3.677 1.430", "H -0.551 -1.779 1.143", "H 0.654 -0.905 0.370", "H 0.210 -1.700 -2.301", "H -0.304 0.166 -3.278", "H -1.455 -0.225 2.519", "H -0.988 -1.618 3.056", "H -0.450 -3.101 -2.487", "H 0.145 -2.331 -0.310"], "intermediate 2": ["Si 0.909 2.146 -1.380", "N 0.262 1.170 -0.099", "Si -1.388 0.502 -0.191", "N -2.252 0.880 -1.654", "Si -2.458 -0.220 -2.966", "N -2.166 -0.109 1.259", "Si -2.478 -1.803 1.484", "N -2.015 2.412 0.499", "O -0.381 0.375 3.570", "N 1.762 -1.762 1.017", "C 2.627 -2.380 0.001", "C 2.658 -1.584 -1.297", "N 1.372 -1.646 -2.010", "O -0.964 -1.093 -0.664", "O 1.054 2.393 2.277", "O 3.179 0.479 1.919", "H 0.066 3.357 -1.537", "H 0.976 1.463 -2.700", "H 2.288 2.560 -1.017", "H 0.687 2.079 1.403", "H -2.719 1.777 -1.766", "H -3.233 -1.443 -2.627", "H -3.230 0.509 -4.012", "H -1.184 -0.661 -3.591", "H -2.817 0.496 1.758", "H -3.232 -2.465 0.390", "H -3.337 -1.888 2.702", "H -1.255 -2.591 1.768", "H -1.696 3.179 -0.099", "H -3.033 2.500 0.564", "H 0.151 1.143 3.271", "H -0.938 0.178 2.786", "H 1.763 -2.331 1.866", "H 0.790 -1.745 0.699", "H 2.328 -3.423 -0.225", "H 3.651 -2.424 0.406", "H 2.878 -0.528 -1.071", "H 3.492 -1.962 -1.917", "H 1.224 -2.591 -2.372", "H 0.925 0.430 0.149", "H 2.605 -0.268 1.587", "H -0.113 -1.244 -1.167", "H -1.639 2.601 1.432", "H 0.935 3.354 2.291", "H 2.556 1.209 2.093", "H 1.394 -1.034 -2.827"], "saddle 3": ["Si 0.872 2.101 -1.407", "N 0.256 1.102 -0.125", "Si -1.312 0.317 -0.247", "N -2.210 0.830 -1.629", "Si -2.485 -0.153 -3.022", "N -2.117 -0.154 1.221", "Si -2.562 -1.807 1.535", "N -2.066 2.576 0.585", "O -0.347 0.324 3.543", "N 1.802 -1.771 1.023", "C 2.692 -2.364 0.013", "C 2.688 -1.589 -1.299", "N 1.415 -1.734 -2.025", "O -0.905 -1.240 -0.718", "O 0.991 2.407 2.247", "O 3.157 0.518 1.921", "H 0.020 3.304 -1.554", "H 0.940 1.423 -2.729", "H 2.249 2.520 -1.043", "H 0.617 2.080 1.385", "H -2.666 1.738 -1.629", "H -3.287 -1.375 -2.747", "H -3.248 0.677 -3.994", "H -1.229 -0.591 -3.682", "H -2.737 0.528 1.653", "H -3.337 -2.456 0.447", "H -3.429 -1.778 2.744", "H -1.384 -2.653 1.842", "H -1.723 3.338 -0.003", "H -3.077 2.707 0.670", "H 0.155 1.117 3.261", "H -0.896 0.125 2.754", "H 1.835 -2.326 1.880", "H 0.830 -1.808 0.710", "H 2.441 -3.423 -0.197", "H 3.717 -2.355 0.415", "H 2.848 -0.519 -1.090", "H 3.545 -1.930 -1.907", "H 1.323 -2.693 -2.368", "H 0.962 0.429 0.190", "H 2.602 -0.244 1.594", "H -0.041 -1.390 -1.221", "H -1.669 2.730 1.514", "H 0.834 3.362 2.266", "H 2.519 1.239 2.079", "H 1.418 -1.139 -2.856"], "the products' complex": ["Si 1.472 -2.080 1.947", "N 0.142 -1.216 1.267", "Si -0.298 -1.173 -0.411", "N 1.220 -1.150 -1.245", "Si 1.640 -2.119 -2.605", "N -1.058 -2.636 -0.962", "Si -2.443 -2.758 -1.976", "N -0.730 1.477 3.449", "O -1.312 0.037 -0.698", "N -1.143 2.312 0.753", "C -0.093 3.250 0.277", "C 1.193 2.523 -0.104", "N 1.832 1.738 0.955", "O -3.620 -0.021 0.651", "O 3.996 0.557 -0.251", "O -1.210 1.250 -3.036", "H 1.250 -2.206 3.411", "H 2.771 -1.390 1.735", "H 1.615 -3.446 1.371", "H -0.591 -0.954 1.926", "H 1.927 -0.470 -0.963", "H 0.674 -1.996 -3.729", "H 2.972 -1.671 -3.089", "H 1.737 -3.569 -2.283", "H -0.645 -3.521 -0.666", "H -2.343 -1.859 -3.156", "H -3.720 -2.416 -1.289", "H -2.554 -4.161 -2.454", "H -0.962 2.197 4.138", "H -1.316 0.667 3.667", "H -1.208 1.439 0.143", "H 1.238 0.964 1.264", "H -2.062 2.765 0.752", "H -0.966 1.992 1.753", "H -0.483 3.783 -0.602", "H 0.090 3.986 1.074", "H 1.907 3.283 -0.458", "H 0.998 1.855 -0.956", "H 4.119 -0.296 0.190", "H 2.027 2.316 1.775", "H -4.157 -0.746 0.300", "H -2.776 -0.046 0.115", "H 0.235 1.194 3.632", "H 3.236 0.988 0.248", "H -1.352 0.562 -3.701", "H -1.246 0.762 -2.158"], "saddle 4": ["Si 1.469 2.323 0.554", "N 0.489 0.985 0.017", "Si 1.089 -0.250 -1.380", "N 2.548 -0.575 -0.456", "Si 3.900 -1.467 -1.030", "N -0.366 -1.203 -1.156", "Si -0.703 -2.664 -1.984", "N 1.006 1.044 -2.598", "O -2.903 -0.475 0.607", "N -2.529 0.394 3.166", "C -1.217 1.025 3.372", "C -0.083 0.011 3.329", "N 0.038 -0.650 2.011", "O 1.687 -1.433 -2.591", "O -1.622 1.173 -3.413", "O -2.503 1.866 -0.838", "H 2.179 3.019 -0.552", "H 2.491 1.831 1.512", "H 0.621 3.325 1.250", "H -0.448 1.326 -0.233", "H 2.637 -0.229 0.495", "H 4.517 -0.934 -2.274", "H 4.948 -1.355 0.032", "H 3.683 -2.926 -1.225", "H -1.114 -0.874 -0.547", "H -2.053 -3.111 -1.520", "H 0.223 -3.792 -1.690", "H -0.803 -2.556 -3.467", "H -0.652 1.075 -3.157", "H 1.101 2.006 -2.278", "H -3.787 -0.865 0.539", "H -2.805 -0.192 1.573", "H -3.267 1.094 3.269", "H -2.703 -0.304 3.895", "H -1.152 1.548 4.343", "H -1.076 1.785 2.587", "H 0.868 0.525 3.533", "H -0.226 -0.750 4.113", "H -0.801 -1.192 1.785", "H 0.243 0.154 1.071", "H -2.239 1.597 -1.747", "H 1.503 -1.230 -3.517", "H 1.597 0.932 -3.421", "H -1.914 0.275 -3.629", "H -2.687 1.023 -0.364", "H 0.818 -1.313 2.013"], "intermediate 3": ["Si 1.526 2.306 0.582", "N 0.475 1.007 -0.009", "Si 1.111 -0.296 -1.513", "N 2.545 -0.592 -0.561", "Si 3.946 -1.433 -1.103", "N -0.342 -1.212 -1.216", "Si -0.733 -2.691 -1.994", "N 0.981 1.067 -2.630", "O -2.839 -0.466 0.581", "N -2.575 0.386 3.154", "C -1.278 1.026 3.435", "C -0.150 0.007 3.529", "N 0.059 -0.719 2.271", "O 1.688 -1.404 -2.747", "O -1.655 1.159 -3.482", "O -2.339 1.852 -0.845", "H 2.221 2.952 -0.553", "H 2.508 1.711 1.514", "H 0.716 3.321 1.298", "H -0.440 1.385 -0.307", "H 2.562 -0.336 0.422", "H 4.561 -0.843 -2.320", "H 4.954 -1.323 -0.008", "H 3.762 -2.888 -1.357", "H -1.044 -0.889 -0.551", "H -2.056 -3.124 -1.457", "H 0.218 -3.805 -1.731", "H -0.888 -2.594 -3.472", "H -0.687 1.071 -3.225", "H 1.036 2.018 -2.270", "H -3.737 -0.819 0.492", "H -2.750 -0.197 1.554", "H -3.322 1.082 3.210", "H -2.787 -0.307 3.877", "H -1.299 1.601 4.378", "H -1.069 1.741 2.623", "H 0.779 0.547 3.771", "H -0.355 -0.675 4.379", "H -0.732 -1.334 2.072", "H 0.264 0.376 0.812", "H -2.180 1.586 -1.778", "H 1.417 -1.218 -3.656", "H 1.578 1.014 -3.455", "H -1.942 0.256 -3.683", "H -2.583 1.019 -0.377", "H 0.878 -1.324 2.344"], "saddle 5": ["Si 1.520 1.474 -1.913", "N 0.570 0.697 -0.597", "Si -1.307 1.040 -0.615", "N -1.869 2.124 -1.858", "Si -2.431 1.699 -3.434", "N -2.227 0.208 0.602", "Si -3.022 -1.310 0.430", "N -0.946 2.451 0.592", "O -1.897 0.949 3.904", "N 2.984 -2.148 1.618", "C 3.312 -1.687 0.260", "C 2.469 -2.390 -0.796", "N 1.030 -2.114 -0.656", "O -1.515 -0.280 -1.772", "O 0.362 1.443 2.482", "O 0.526 -1.312 2.675", "H 1.341 2.935 -1.806", "H 1.021 0.947 -3.195", "H 2.939 1.108 -1.710", "H 0.949 0.969 0.322", "H -1.966 3.108 -1.614", "H -3.607 0.790 -3.449", "H -2.872 2.974 -4.073", "H -1.395 1.115 -4.323", "H -2.289 0.622 1.532", "H -4.108 -1.315 -0.586", "H -3.650 -1.619 1.745", "H -2.111 -2.440 0.105", "H -0.427 3.226 0.171", "H -1.811 2.868 0.947", "H -1.936 -0.016 3.978", "H -1.036 1.127 3.440", "H 3.617 -1.712 2.293", "H 3.147 -3.155 1.694", "H 4.375 -1.855 0.006", "H 3.141 -0.599 0.218", "H 2.791 -2.038 -1.789", "H 2.682 -3.476 -0.755", "H 0.689 -2.453 0.246", "H 0.729 -0.361 -0.643", "H 0.531 -0.331 2.587", "H -0.953 -1.059 -1.686", "H -0.234 1.984 1.635", "H 0.984 2.074 2.873", "H 1.385 -1.617 2.274", "H 0.516 -2.644 -1.362"], "intermediate 4": ["Si 1.585 1.479 -0.996", "N 0.560 0.662 0.220", "Si -1.225 0.486 -0.211", "N -1.682 1.336 -1.650", "Si -1.909 0.552 -3.175", "N -2.267 -0.198 1.004", "Si -2.796 -1.850 0.932", "N -1.471 2.291 0.789", "O -0.495 0.002 3.526", "N 1.379 -1.963 0.960", "C 2.366 -2.721 0.175", "C 2.438 -2.256 -1.275", "N 1.134 -2.341 -1.947", "O -1.069 -1.014 -1.002", "O 1.033 1.923 2.502", "O 1.022 4.447 1.781", "H 1.146 2.887 -1.082", "H 1.460 0.801 -2.300", "H 2.979 1.406 -0.507", "H 0.740 1.193 1.166", "H -1.927 2.324 -1.627", "H -2.991 -0.466 -3.185", "H -2.315 1.624 -4.129", "H -0.682 -0.078 -3.724", "H -2.828 0.406 1.602", "H -3.556 -2.224 -0.287", "H -3.731 -2.016 2.083", "H -1.697 -2.827 1.128", "H -0.951 3.070 0.375", "H -2.456 2.574 0.792", "H 0.103 0.738 3.191", "H -1.055 -0.199 2.753", "H 1.597 -2.020 1.955", "H 0.448 -2.370 0.853", "H 2.159 -3.808 0.198", "H 3.358 -2.576 0.627", "H 2.771 -1.207 -1.306", "H 3.216 -2.849 -1.791", "H 0.836 -3.318 -2.008", "H 0.947 -0.310 0.434", "H 1.010 4.438 0.813", "H -0.211 -1.435 -1.301", "H -1.172 2.243 1.767", "H 1.947 1.708 2.737", "H 1.032 3.469 2.049", "H 1.217 -2.013 -2.911"], "saddle 6": ["Si 1.567 1.499 -0.994", "N 0.557 0.679 0.213", "Si -1.212 0.488 -0.207", "N -1.688 1.318 -1.654", "Si -1.921 0.515 -3.167", "N -2.263 -0.177 1.016", "Si -2.812 -1.823 0.945", "N -1.476 2.316 0.772", "O -0.540 -0.026 3.529", "N 1.396 -1.978 0.969", "C 2.382 -2.724 0.175", "C 2.453 -2.237 -1.268", "N 1.151 -2.326 -1.942", "O -1.075 -1.029 -0.979", "O 1.056 1.835 2.422", "O 1.047 4.424 1.822", "H 1.123 2.907 -1.086", "H 1.475 0.842 -2.314", "H 2.966 1.448 -0.508", "H 0.777 1.232 1.242", "H -1.927 2.307 -1.644", "H -3.003 -0.504 -3.161", "H -2.331 1.574 -4.134", "H -0.697 -0.122 -3.715", "H -2.830 0.439 1.595", "H -3.573 -2.194 -0.274", "H -3.755 -1.971 2.093", "H -1.728 -2.813 1.155", "H -0.931 3.082 0.368", "H -2.456 2.611 0.740", "H 0.084 0.680 3.197", "H -1.100 -0.203 2.748", "H 1.601 -2.066 1.965", "H 0.461 -2.370 0.840", "H 2.180 -3.813 0.181", "H 3.375 -2.583 0.629", "H 2.776 -1.184 -1.283", "H 3.237 -2.815 -1.791", "H 0.863 -3.305 -2.018", "H 0.950 -0.282 0.422", "H 1.005 4.457 0.856", "H -0.214 -1.436 -1.286", "H -1.211 2.270 1.759", "H 1.971 1.595 2.630", "H 1.058 3.443 2.043", "H 1.230 -1.983 -2.902"]}, "run_times": ["search by a learned potential (OrbMol-v2) plus a model of solvation (46 atoms): 1,663 s on 32 vCPUs (AMD EPYC).", "convergence of saddles, with the descents to their ends, by B3LYP-D4 in C-PCM water, in PySCF, 8 runs (46 atoms): 561 to 2,743 s each on 16 vCPUs (AMD EPYC, Intel Xeon).", "relaxation of the lowest candidates by B3LYP-D4 in C-PCM water, in PySCF, 6 runs (46 atoms): 577 to 1,380 s each on 16 vCPUs (AMD EPYC, Intel Xeon).", "vibrations by B3LYP-D4 in C-PCM water, in PySCF, 24 runs (46 atoms): 1,267 to 2,339 s each on 32 vCPUs (AMD EPYC, Intel Xeon).", "def2-TZVPD single points in PySCF, in four functionals in SMD water, and in ωB97M-V also in C-PCM and a vacuum, 15 runs (46 atoms): 725 to 1,388 s each on 16 vCPUs (AMD EPYC, Intel Xeon).", "search by a learned potential (OrbMol-v2) plus a model of solvation, 3 runs (21 to 24 atoms): 337 to 1,442 s each on 16 vCPUs (AMD EPYC).", "relaxation of the lowest candidates by B3LYP-D4 in C-PCM water, in PySCF, 3 runs (21 to 24 atoms): 268 to 413 s each on 8 vCPUs (AMD EPYC, Intel Xeon).", "vibrations by B3LYP-D4 in C-PCM water, in PySCF, 3 runs (21 to 24 atoms): 399 to 590 s each on 16 vCPUs (AMD EPYC).", "search by a learned potential (OrbMol-v2) plus a model of solvation, 2 runs (3 to 4 atoms): 10 to 14 s each on 4 vCPUs (AMD EPYC).", "relaxation of the lowest candidates by B3LYP-D4 in C-PCM water, in PySCF, 2 runs (3 to 4 atoms): 17 to 19 s each on 4 vCPUs (AMD EPYC, Intel Xeon).", "vibrations by B3LYP-D4 in C-PCM water, in PySCF, 2 runs (3 to 4 atoms): 7 to 12 s each on 4 vCPUs (AMD EPYC).", "def2-TZVPD single points in PySCF, in four functionals in SMD water, and in ωB97M-V also in C-PCM and a vacuum, 5 runs (3 to 24 atoms): 14 to 461 s each on 4 vCPUs (AMD EPYC)."]}